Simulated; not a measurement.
{"formula": "Sc4V2O9", "space_group": "P-3c1", "property": "refractive index and optical absorption", "method": {"name": "r²SCAN+U by independent particles, moved to HSE06's gap, without excitons, local fields, phonons or spin–orbit coupling", "program": "dft", "known_error": "We have no test on magnets, and in our tests on 54 other crystals with direct gaps over 1.2 eV, it missed the refractive index measured below the gap by 3% on average."}, "notes": ["In a magnet one shift for all transitions is crude, and those within an ion's own shell, which colour many such crystals, are missing.", "The onsets share the error of HSE06's gap. In our tests on seven magnetic oxides of Ti or V, HSE06's gap was 0.9 to 2.2 eV wider than the measured one.", "The remaining notes are on the crystal's structure and ground state.", "In our tests on oxides, the gap in r²SCAN with a U missed measured ones by 0.5 eV on average, and was about as often too wide as too narrow.", "r²SCAN+U can choose the wrong magnetic order, or give one to a crystal that really has none."], "caution": "Some of these results are doubtful; see the notes after them.", "values": {"refractive_index_at_long_wavelengths": 2.06, "electronic_permittivity": 4.25, "refractive_index_at_589_nm": 2.11, "refractive_index_at_589_nm_by_polarisation": {"across c": 2.13, "along c": 2.07}, "birefringence_at_long_wavelengths": 0.058, "birefringence_at_589_nm": 0.063, "abbe_number": 28, "onset_of_direct_absorption_at_1_per_μm_eV": 3.04, "onset_above_band_gap_eV": 0.09, "onset_of_direct_absorption_at_10_per_μm_eV": 4.46, "direct_absorption_at_589_nm_per_μm": 0, "efficiency_of_an_ideal_solar_cell_0.5_μm_thick_by_direct_absorption_percent": 2.3}, "structure": {"cell": {"a": 5.242, "c": 14.108}, "sites": [["Sc", "4d", "1/3", "2/3", 0.0251], ["Sc", "4d", "1/3", "2/3", 0.3132], ["V", "4c", 0, 0, 0.1484], ["O", "6f", 0.2909, 0, 0.25], ["O", "12g", 0.0343, 0.3567, 0.9158]], "relaxed_in": "r²SCAN+U (U = 1 eV on V)", "starting_structure": "a calculated one from the Alexandria database"}, "ground_state": {"method": "r²SCAN+U", "program": "dft", "energy_above_hull_meV_per_atom": 48, "magnetic_order": "antiferromagnetic"}, "notes_on_the_results": {"notes": ["Every transition is moved up by 1.48 eV, which makes the least direct gap 2.98 eV, as in HSE06. The band gap in HSE06 is 2.95 eV, and without phonons nothing is absorbed between the two.", "The transition across r²SCAN+U's least direct gap is forbidden or nearly so: its Kane energy 2|p|²/m is under 0.01 eV. No transition at that point up to 3.0 eV higher has a mean Kane energy of 1 eV.", "The polarisations' onsets lie close together: their spread, from where one reaches 1 per μm to where all do, is 0.03 eV.", "Up to 10 eV, the mean ε₂, smoothed, has peaks of 0.29 at 3.2 eV, 1.1 at 4.6 eV, 1.9 at 5.5 eV and 6.8 at 8.1 eV.", "Sunlight (AM1.5G) offers 2.1 mA/cm² above the band gap of 2.95 eV, of which a film 500 nm thick on a mirror, with no reflection at its front, absorbs 1.0. With only the radiative loss of a perfect absorber with that gap, a film's efficiency would be 2.3%.", "The order of its spins splits polarisations that the given structure makes alike, so the spread of the onsets is unsure, and the birefringence may owe something to that order."]}, "run_times": {"this_property": ["HSE06 single point with band energies (60 atoms, 12 k-points, bands at 3 k-points, spin-polarised): 3.7 min on 32 vCPUs (AMD EPYC).", "r²SCAN+U single point with independent-particle optics, 2 runs (60 atoms, 72 k-points, spin-polarised): 3.3 min (1 k-point for the optics, 200 empty bands) and 2.0 h (275 empty bands) on 16 vCPUs (AMD EPYC).", "Together these used 34 vCPU-hours."]}}